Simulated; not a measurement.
{"formula": "NaTl2SbO6", "space_group": "R3", "property": "Mössbauer parameters", "of": {"nucleus": "121Sb"}, "method": {"name": "r²SCAN", "program": "dft", "known_error": "In our tests its isomer shifts missed 16 measured ones by 0.5 mm/s on average, and its quadrupole couplings missed 83 measured ones of various elements, three of them Sb's, by 10% in the median."}, "notes": ["The parameters are for atoms at rest. Velocities are for the γ ray of 37.13 keV. The coupling is eQVzz, for the ground level's tabulated quadrupole moment Q of −543 mb (Stone, IAEA, INDC(NDS)-0833, 2021).", "The isomer shift is against InSb, from the density at the nucleus by a straight line that is fitted to the measured shifts of 16 sites. In our tests that line put InSb itself at +0.47 mm/s, and not at zero. How well it ranks similar crystals hasn't been tested.", "Spin–orbit coupling is left out, which can move the gradients at and beside Tl and Sb. In our tests it moved some heavy elements' by next to nothing, and Bi's in Bi₂Se₃ by over half."], "values": {"sites": {"Sb": {"isomer_shift_mm_per_s": 7.66, "quadrupole_coupling_mm_per_s": -0.33, "Vzz_1e21_V_per_m2": 0.76, "asymmetry": 0, "Vzz_axis": "along c"}}}, "structure": {"cell": {"a": 5.602, "c": 14.745}, "sites": [["Na", "3a", 0, 0, 0], ["Tl", "3a", 0, 0, 0.2197], ["Tl", "3a", 0, 0, 0.7241], ["Sb", "3a", 0, 0, 0.5106], ["O", "9b", 0.0041, 0.7265, 0.5979], ["O", "9b", 0.0451, 0.346, 0.1084]], "relaxed_in": "r²SCAN", "starting_structure": "a calculated one from the Alexandria database"}, "ground_state": {"method": "r²SCAN", "program": "dft", "energy_above_hull_meV_per_atom": 27, "magnetic_order": "none"}, "notes_on_the_results": {"notes": ["By Löwdin's projections, Sb's valence shell holds 0.99 s and 1.77 p electrons, of which the p orbital along the axis of Vzz holds 0.59 electrons, and the two across it 0.59 each on average. These counts move charge from anions to cations, so they compare only between sites with like neighbours, and to about 0.03 electron. In our tests an imbalance of under 0.2 electron followed the gradient poorly. In a few test crystals an s electron was worth about −19 mm/s of shift, and a p electron +1.", "The remaining notes are on the crystal's structure and ground state.", "At its size, the gap in r²SCAN is typically 20 to 40% too narrow, by our tests, and can be under half the real one."]}, "run_times": {"this_property": ["r²SCAN single point with electric field gradients (10 atoms, 7×7×7 k-mesh): 32 s on 4 vCPUs (Intel Xeon).", "r²SCAN single point (10 atoms, 7×7×7 k-mesh): 35 s on 4 vCPUs (Intel Xeon).", "Together these used 4.5 vCPU-minutes."]}}